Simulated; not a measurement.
{"formula": "Ba(OH)I·4H2O", "space_group": "P-1", "property": "lattice thermal conductivity", "of": {"temperature_K": 600}, "method": {"name": "the phonons' Boltzmann equation with three-phonon, four-phonon and isotope scattering, and wave-like tunnelling between branches, on forces from r²SCAN+rVV10", "program": "The DFT code, phono3py 4.13 and FourPhonon 1.3, with our own scripts for the force constants", "known_error": "In our tests near 300 K, some in PBEsol, crystals that were too anharmonic for this method or had imaginary modes came out at 0.3 to 4 times the measured value."}, "notes": ["Wavevectors q are in the reciprocal axes of the conventional cell.", "The values leave out spin–orbit coupling.", "The remaining notes are on the crystal's structure and ground state.", "The gap in r²SCAN+rVV10 is typically 20 to 30% too narrow, by our tests.", "With spin–orbit coupling a gap in r²SCAN+rVV10 is usually too narrow, so it needn't be nearer the real one than the gap without."], "caution": "Some of these results are doubtful; see the notes after them.", "structure": {"cell": {"a": 6.23, "b": 8.002, "c": 8.017, "alpha": 90.59, "beta": 107.17, "gamma": 90.56}, "sites": [["Ba", "2i", 0.1742, 0.0402, 0.2804], ["O", "2i", 0.159, 0.8455, 0.571], ["O", "2i", 0.1859, 0.8377, 0.9948], ["O", "2i", 0.2118, 0.1741, 0.8356], ["O", "2i", 0.4423, 0.1636, 0.603], ["O", "2i", 0.4921, 0.1821, 0.1502], ["H", "2i", 0.1297, 0.7301, 0.5309], ["H", "2i", 0.1476, 0.2856, 0.8231], ["H", "2i", 0.1609, 0.7239, 0.0264], ["H", "2i", 0.297, 0.8395, 0.6757], ["H", "2i", 0.3156, 0.8293, 0.9426], ["H", "2i", 0.3226, 0.1723, 0.9574], ["H", "2i", 0.3596, 0.1678, 0.6916], ["H", "2i", 0.4712, 0.2998, 0.1698], ["H", "2i", 0.5035, 0.276, 0.6033], ["I", "2i", 0.1667, 0.4978, 0.2855]], "relaxed_in": "r²SCAN+rVV10", "starting_structure": "a measured one from the Crystallography Open Database"}, "values": {"conductivity_W_per_m_K": null}, "ground_state": {"method": "r²SCAN+rVV10", "program": "dft", "energy_above_hull_meV_per_atom": 0, "magnetic_order": "none"}, "notes_on_the_results": {"notes": ["The conductivity isn't settled, since in displacements as large as thermal motion's at 600 K the cubic forces are 32.8% of the harmonic ones, and we trust force constants of the lattice at rest only up to 30%. The fitted force constants give no imaginary phonon.", "Its phonons' widths are on average 41.9% of their frequencies, counting none as over 100%, where we trust this perturbation theory only up to 8%. Without four-phonon scattering, whose calculated rates are unsure once they are so high, the mean width would be 8.8%. Much of the heat would pass by tunnelling between modes, which this method overestimates in a crystal of weakly bound layers, chains or molecules. The solution itself came to 1.97 W/(m K), as a mean over directions. That and the figures below may be far off, and count as no values. In our tests, crystals that were too anharmonic mostly came out at 0.4 to 0.9 times their measured conductivities, but CuI at 4 times. The force constants were fitted to the forces in 142 randomly displaced supercells, with Born charges found by perturbation theory with r²SCAN.", "By direction, the solution came to 1.45 W/(m K) along a, 2.80 along b and 1.59 along c, and its principal values are 1.43, 1.67 and 2.81. The lowest lies 18° from a. The lowest isn't settled, since much of it is tunnelling between modes, which this method overestimates across weakly bound layers or chains.", "The heat capacity is 2.38 MJ/(m³ K). In displacements as large as classical thermal motion's, the cubic forces are 33% of the harmonic ones. The strongest bonds set that figure, which says little of a loosely held atom. Over all the modes, most of which carry little heat, the phonons' widths are on average 41.9% of their frequencies, and would be 8.8% without four-phonon scattering. Four-phonon collisions make 51% of the scattering of those that carry the heat.", "Half of the heat is carried by phonons below 29 cm⁻¹, and nine tenths below 87, in a spectrum that reaches 3699 and whose widest gap runs from 1702 to 2681. Half is carried by free paths of over 2.1 nm, in modes that hold 0.55% of the heat capacity. Half is carried by phonons that are faster than 1.5 km/s, and half by those that live longer than 1.4 ps. These medians follow whichever modes still carry the heat, so more scattering can raise them.", "By frequency, in steps of 20 cm⁻¹ from zero, the shares of the heat are 25, 39, 12, 11, 4, 1, 1, 1, 1 and 1%, with 5% above 200. By branch, counted from the lowest at each wavevector, the first 6 carry 14, 36, 14, 2, 1 and 2%, and the other 90 together 30%.", "These are the 8 modes with the largest shares of the heat on this mesh of 175 wavevectors, each with its number of equivalent wavevectors, its frequency, speed and lifetime, and their joint share: branch 2 at q = (0, 0, 1/5), ×2, 19 cm⁻¹, 2.3 km/s, 5.5 ps, 6.9%; branch 2 at q = (1/7, 0, −1/5), ×2, 15 cm⁻¹, 1.6 km/s, 8.1 ps, 4.7%; branch 2 at q = (0, 1/5, 0), ×2, 13 cm⁻¹, 1.5 km/s, 8.5 ps, 4.6%; branch 3 at q = (1/7, 0, 0), ×2, 28 cm⁻¹, 3.0 km/s, 2.3 ps, 4.1%; branch 2 at q = (1/7, 0, 0), ×2, 19 cm⁻¹, 2.0 km/s, 4.1 ps, 3.4%; branch 3 at q = (0, 1/5, 0), ×2, 29 cm⁻¹, 3.2 km/s, 1.1 ps, 2.6%; branch 1 at q = (1/7, 1/5, 0), ×2, 21 cm⁻¹, 1.6 km/s, 4.5 ps, 2.2%; branch 2 at q = (−1/7, 1/5, 1/5), ×2, 25 cm⁻¹, 1.8 km/s, 3.4 ps, 2.1%. The modes nearest Γ also stand for the longer waves that the mesh misses, so their shares, and those of the lowest frequencies, depend on the mesh. The four-phonon rates are sampled at random, so the lifetime and share of a mode that is scattered mostly that way can be far off.", "It would be 10% higher without four-phonon scattering, the same with one isotope of each element, and the same by relaxation times, which treat every collision as resisting the flow. Tunnelling between modes gives 95% of it, or 1.9 W/(m K), which is left out of the shares of the heat above. In grains of 100 nm, whose walls scatter every phonon, it is 1.96 W/(m K), or 99% as much. That includes 1.9 W/(m K) of tunnelling, which was calculated again with the walls' scattering added to the modes' widths. Of the heat in those grains, tunnelling aside, half is carried below 29 cm⁻¹ and nine tenths below 95, and the lowest three branches carry 63%. Tunnelling isn't calculated again for the mean values without four-phonon scattering and with one isotope of each element, but is held at 1.9 W/(m K).", "By the fitted force constants, the lowest optical mode at Γ is 39 cm⁻¹, moving the atoms mostly along c, with 63% of its kinetic energy on I, 24% on Ba and 11% on O; and the lowest mode of the waves that double the cell, at q = (0, 1/2, 0), is 21 cm⁻¹, moving the atoms mostly along c, with 62% of its kinetic energy on Ba and 32% on O. Under 40 cm⁻¹ the fit can be off by tens of cm⁻¹, and can hide a weak instability. A mode can be low because its atoms are heavy, so these shares needn't show which atom is held most loosely.", "At 600 K its phonons are strongly damped. Heat then also shifts their frequencies, which is left out, and can change the value by a third or more. The widths and the four-phonon share may be too high, and the conductivity too low, since the crystal has stiff bonds, with phonons up to 3699 cm⁻¹, and where such bonds swing, as in a molecular ion, this method can overstate four-phonon scattering. Hydrogen's zero-point motion is large, and its effect on the force constants is left out. In our test, r²SCAN gave LiH 1.5 times its measured conductivity, and NaH 3 times a pressed pellet's.", "In its harmonic spectrum, by frozen waves, a mode at Γ or on the zone's boundary is too soft, beside the calculation's noise, to be sure of its frequency or that it's real."]}, "run_times": {"this_property": ["Drawing of randomly displaced supercells: 6 s on 4 vCPUs (AMD EPYC).", "r²SCAN+rVV10 single point, 146 runs: from 7 s (96 atoms, 4 k-points) to 35 s (160 atoms, 2 k-points) on 16 vCPUs, summing to 33 min.", "r²SCAN DFPT permittivity and Born charges with their ground state (32 atoms, 24 k-points, further k-points of its own for the field's response): 29 s on 16 vCPUs (AMD EPYC).", "phono3py and FourPhonon, phonon Boltzmann transport with three-phonon scattering and randomly sampled four-phonon processes, after a fit of force constants to given forces (32 atoms, 175 three-phonon q-points): 39 min on 32 vCPUs (AMD EPYC).", "Together these used 30 vCPU-hours."]}}